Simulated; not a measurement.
{"formula": "InTiIrO6", "space_group": "P4_2nm", "property": "band gap and magnetic moments under pressure", "method": {"name": "r²SCAN, from cells of slightly less and more volume with the shape and atoms relaxed, at 0 K", "program": "dft", "known_error": "In our tests of r²SCAN on nine mostly stiff crystals without moments, the gap's dE/d ln V was on average 1.0 eV from the measured one and its dE/dP 7 meV per GPa, though a soft crystal's error per GPa can be many times that, and those tests say nothing of a magnet's slopes."}, "notes": ["The slopes leave out spin–orbit coupling, which can change them.", "The remaining notes are on the crystal's structure and ground state.", "The magnetic orders were compared without spin–orbit coupling, which is strong on Ir, and can change which is lowest.", "r²SCAN can choose the wrong magnetic order, or give one to a crystal that really has none."], "caution": "Some of these results are doubtful; see the notes after them.", "values": {"gap_slope_with_pressure_meV_per_GPa": -3.0, "gap_slope_with_log_volume_eV": 0.67, "least_direct_gap_slope_with_log_volume_eV": 0.17, "log_moment_slope_with_log_volume": 0.21, "hydrostatic_bulk_modulus_GPa": 223}, "structure": {"cell": {"a": 4.655, "c": 9.427}, "sites": [["In", "2a", 0, 0, 0], ["Ti", "2a", 0, 0, 0.3341], ["Ir", "2a", 0, 0, 0.6665], ["O", "4c", 0.1803, 0.1803, 0.4983], ["O", "4c", 0.2032, 0.2032, 0.8211], ["O", "4c", 0.2091, 0.2091, 0.1783]], "relaxed_in": "r²SCAN", "starting_structure": "a calculated one from the Alexandria database"}, "ground_state": {"method": "r²SCAN", "program": "dft", "energy_above_hull_meV_per_atom": 58, "band_gap_eV": 0.36, "band_gap_with_spin_orbit_eV": 0.37, "magnetic_order": "antiferromagnetic"}, "notes_on_the_results": {"notes": ["With 1% less and more volume (steps of 0.01 in ln V), and the shape and atoms relaxed, in the same magnetic order, the pressure changes by +2.28 and −2.17 GPa, which is a bulk modulus of 223 GPa. Each 1% of volume changes a by 0.40% and c by 0.21%.", "The r²SCAN gap changes by −7 meV when squeezed and by +7 meV when stretched, so dE/d ln V is 0.67 eV and dE/dP is −3.0 meV per GPa.", "The least direct gap changes by −2 meV when squeezed and by +2 meV when stretched, so its dE/d ln V is 0.17 eV and its dE/dP is −0.8 meV per GPa.", "The integral of the spin density's size, which is 0.21 μB per atom, changes by −0.21% when squeezed and by +0.21% when stretched, so d ln m/d ln V is 0.21.", "A slope of under 1 eV in the volume is within the method's error, so even its sign is unsure.", "The remaining notes are on the crystal's structure and ground state.", "The ground state's band edges weren't searched for again with spin–orbit coupling, so its gap with that may be too wide.", "Without a U, the gap in r²SCAN of a compound with moments on an open d shell can be several times too narrow.", "By the formula's charges, its Ir has four 5d electrons, and in an octahedron spin–orbit coupling usually leaves such an ion with no moment (J = 0). So the real crystal may well have no moments on Ir, and no order of them. In our tests K₂OsBr₆ and Ba₂YIrO₆ kept their moments even with the coupling, though both are really non-magnetic (Warzanowski et al., doi:10.1103/PhysRevB.108.125120, 2023; and Hammerath et al., arXiv:1707.06027, 2017)."]}, "run_times": {"this_property": ["r²SCAN relaxation in a fixed cell, 6 runs (36 atoms, 96 k-points, spin-polarised): from 60 s (3 steps) to 2.2 min (6 steps) on 16 vCPUs (Intel Xeon), summing to 9.5 min.", "r²SCAN single point with band energies, 3 runs (36 atoms, 96 k-points, spin-polarised): from 1.8 min (bands at 77 k-points) to 2.3 min (bands at 67 k-points) on 16 vCPUs (Intel Xeon), summing to 6.2 min.", "Together these used 4.2 vCPU-hours."]}}